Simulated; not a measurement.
{"formula": "C12H11ClO4S", "space_group": "P-1", "property": "effective masses", "method": {"name": "r²SCAN+rVV10 without spin–orbit coupling or phonons, as the bare bands' conductivity masses, averaged over each edge's carriers at 300 K", "program": "The DFT code and BoltzTraP2 26.3.1"}, "notes": ["A carrier's mass is the harmonic mean over directions.", "The distance to the next band is the least at one k-point, among the states within 0.1 eV of the edge.", "A density-of-states mass gives the effective density of states at 300 K, and can lie under the conductivity mass where a band isn't parabolic.", "Values are capped at 50 mₑ. A heavier mass is only rough, and the interpolation's noise can make it far too light.", "Coordinates of k are in the reciprocal axes of the conventional cell.", "The remaining notes are on the crystal's structure and ground state.", "In a crystal of molecules, the gap in r²SCAN+rVV10 was typically 35 to 45% narrower than by G₀W₀ in our tests."], "caution": "The crystal's structure or ground state is in some doubt; see the notes after the results.", "values": {"electron_mass_mₑ": 3.2, "electron_masses_by_direction_mₑ": {"at 25° from [10−1]": 2.3, "at 13° from [101]": 3.1, "at 10° from the normal to the ac plane": 5.1}, "electron_density_of_states_mass_mₑ": 2.8, "effective_density_of_conduction_states_at_300_K_per_cm3": 1.2e+20, "conduction_bottom_at": "zone-boundary point k = (0, 0.5, 0.5)", "distance_to_the_next_conduction_band_eV": 0.26, "hole_mass_mₑ": 6.1, "hole_masses_by_direction_mₑ": {"at 10° from a": 2.8, "at 2° from c": 8.2, "at 2° from the normal to the ac plane": "over 50"}, "hole_density_of_states_mass_mₑ": 6.1, "effective_density_of_valence_states_at_300_K_per_cm3": 3.8e+20, "valence_top_at": "zone-boundary point k = (0.5, 0.5, 0)", "distance_to_the_next_valence_band_eV": 0.19}, "structure": {"cell": {"a": 7.778, "b": 8.409, "c": 10.131, "alpha": 79.4, "beta": 78.88, "gamma": 67.45}, "sites": [["C", "2i", -0.01, 0.279, 0.0567], ["C", "2i", 0.0034, 0.8768, 0.2634], ["C", "2i", 0.0143, 0.71, 0.4891], ["C", "2i", 0.0551, 0.2338, 0.6355], ["C", "2i", 0.1365, 0.9345, 0.2917], ["C", "2i", 0.1487, 0.7662, 0.5168], ["C", "2i", 0.2046, 0.8791, 0.4169], ["C", "2i", 0.2323, 0.0473, 0.2198], ["C", "2i", 0.3464, 0.0541, 0.3033], ["C", "2i", 0.4017, 0.3345, 0.2311], ["C", "2i", 0.4882, 0.5795, 0.1521], ["C", "2i", 0.4797, 0.1448, 0.286], ["H", "2i", 0.0328, 0.63, 0.8719], ["H", "2i", 0.0318, 0.6527, 0.0448], ["H", "2i", 0.0385, 0.3749, 0.4351], ["H", "2i", 0.0535, 0.0833, 0.8318], ["H", "2i", 0.1006, 0.7968, 0.9118], ["H", "2i", 0.2039, 0.725, 0.6129], ["H", "2i", 0.4267, 0.6571, 0.2361], ["H", "2i", 0.387, 0.6164, 0.081], ["H", "2i", 0.3968, 0.9171, 0.7856], ["H", "2i", 0.3821, 0.4033, 0.8976], ["H", "2i", 0.4711, 0.8671, 0.6175], ["O", "2i", 0.2517, 0.9896, 0.9737], ["O", "2i", 0.2409, 0.4186, 0.2123], ["O", "2i", 0.3307, 0.9538, 0.4242], ["O", "2i", 0.46, 0.602, 0.796], ["S", "2i", 0.2329, 0.1355, 0.0485], ["Cl", "2i", 0.226, 0.3049, 0.6655]], "relaxed_in": "r²SCAN+rVV10", "starting_structure": "a measured one from the Crystallography Open Database"}, "ground_state": {"method": "r²SCAN+rVV10", "program": "dft", "energy_above_hull_meV_per_atom": 266, "magnetic_order": "none"}, "notes_on_the_results": {"notes": ["Holes, whose edge lies at the zone-boundary point k = (0.5, 0.5, 0): 2.81 mₑ at 10° from a, 8.15 at 2° from c and 100 at 2° from the normal to the ac plane, with a harmonic mean of 6.14. Their density-of-states mass, with all bands and valleys, is 6.11 mₑ. At the edge's own wavevector, the next band lies 0.29 eV lower. Among the states within 0.1 eV of the edge, that vertical distance falls to about 0.19 eV.", "The remaining notes are on the crystal's structure and ground state.", "The crystal's relaxation moved far from the starting structure.", "Its volume ends 9% smaller than in the measured structure from which it began. The calculation leaves out thermal and zero-point expansion."], "on_the_method": {"known_error": "We have no test on crystals of molecules or on bands as narrow as its electrons' and holes', whose masses depend strongly on the functional, and whose real carriers often hop as small polarons."}}, "run_times": {"this_property": ["r²SCAN+rVV10 single point with band energies, 5 runs (58 atoms, 18 k-points): from 29 s (bands at 51 k-points) to 81 s (bands at 287 k-points) on 16 vCPUs, summing to 4.0 min.", "BoltzTraP2, band interpolation and Boltzmann transport (58 atoms, 6 bands, 343 irreducible k-points): 6 s on 4 vCPUs (AMD EPYC).", "Together these used 64 vCPU-minutes."]}}